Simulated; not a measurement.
{"formula": "Hf3Ti2Ge3", "space_group": "P6_3/mcm", "property": "orbital make-up of the electronic states", "method": {"name": "r²SCAN, with Löwdin's projections of the states", "program": "our DFT code", "known_error": "In our tests on 61 crystals, our DFT code and VASP agreed within 0.05 eV on a centre and 1 point on a share nine times in ten, but another choice of orbitals often changes a share by 10 to 60% of itself, and typically moves a centre by 0.1 eV, or by 0.3 for an early metal's d and 0.7 for a metal's p."}, "notes": ["Our DFT code projects the states on free atoms' orbitals, made orthogonal by Löwdin's method, and our own script averages over energy, so counts and shares are approximate.", "A shell's centre is the mean energy of the middle 80% of its filled states, over all its element's atoms, and its marks are the means around their 10% and 90% points. Its count includes its share of the bonds, so a formally empty shell has one too.", "Energies are from the Fermi level, and states are counted down to −17 eV. A shell may have gaps between its marks, so its centre is a mean and needn't be a level. Weight in a distant band can pull a mark far out, and the centre too.", "Densities of states are of both spins, and are converged to about 5%, except beside narrow peaks and in dips. Those at the Fermi level are averaged over about 0.1 eV, so beside a steep edge they take in its tail.", "The rest of the states lies in shells that aren't named, such as most elements' outer s, or in no orbital, as between the atoms. Most metals' empty p shells aren't projected on, so their neighbours' counts and shares take in part of that weight.", "These states are calculated without spin–orbit coupling, which would split Hf 5d."], "structure": {"cell": {"a": 7.806, "c": 5.332}, "sites": [["Hf", "6g", 0.2508, 0, 0.25], ["Ti", "4d", "1/3", "2/3", 0], ["Ge", "6g", 0.6042, 0, 0.25]], "relaxed_in": "r²SCAN", "starting_structure": "a calculated one from the Open Quantum Materials Database"}, "values": {"filled_shells": {"Hf 5d": {"electrons_per_atom": 3.1, "centre_eV": -2.28, "lower_mark_eV": -6.5, "upper_mark_eV": -0.6}, "Ti 3d": {"electrons_per_atom": 3.0, "centre_eV": -1.55, "lower_mark_eV": -4.8, "upper_mark_eV": -0.3}, "Ge 4s": {"electrons_per_atom": 1.3, "centre_eV": -9.35, "lower_mark_eV": -10.7, "upper_mark_eV": -6.1}, "Ge 4p": {"electrons_per_atom": 3.1, "centre_eV": -3.26, "lower_mark_eV": -5.7, "upper_mark_eV": -1.6}}, "states_at_the_fermi_level_per_eV_per_atom": 0.43, "mean_states_per_eV_per_atom_in_ranges_from_the_fermi_level": {"−1.5 to 0 eV": 0.62, "−0.3 to 0 eV": 0.45, "0 to 0.3 eV": 0.49, "0 to 1.5 eV": 0.63}, "shares_at_the_fermi_level_percent": {"Ti 3d": 52, "Hf 5d": 38, "Ge 4p": 5, "the rest": 5}, "states_at_the_fermi_level_per_eV_per_atom_of_its_element": {"Hf 5d": 0.43, "Ti 3d": 0.88, "Ge 4s": 0.004, "Ge 4p": 0.058}}, "ground_state": {"method": "r²SCAN", "program": "our DFT code", "energy_above_hull_meV_per_atom": 0, "magnetic_order": "none"}, "notes_on_the_results": {"notes": ["Within 1.5 eV of the Fermi level the density of states, per eV and atom and averaged over about 0.1 eV, is highest (1.07) at +0.75 eV. It stays above half of that from +0.23 to +0.93 eV. Within 1.5 eV of the Fermi level it is lowest (0.41) at +1.00 eV."]}, "run_times": {"this_property": ["Our DFT code, r²SCAN single point with density of states (16 atoms, 252 k-points, 1,300-point k-mesh for the density of states): 22 s on 16 vCPUs (AMD EPYC)."]}}